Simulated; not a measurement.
{"material": "amorphous Nb₁₅Ta₅Te₈₀ oxide", "family": "optical oxide films and glasses", "design": {"base": "Te", "second": "Nb", "second_percent": 15, "third": "Ta", "third_percent": 5, "fourth": null, "fourth_percent": 0}, "nominal_atomic_percent": {"Nb": 4.84, "O": 67.74, "Ta": 1.61, "Te": 25.81}, "method": "One cell of this glass, which learned potentials quenched from the melt and DFT then relaxed. One cell's values scatter about the glass's. Springs kept the hot anions from pairing. So fast a quench leaves more disorder than a real glass has, and the composition may really crystallise or unmix. VASP then calculated the cells in r²SCAN+rVV10 at one k-point, without spin. A cell counts as relaxed if no force is over 0.15 eV/Å. A learned potential proposes how the ions follow a strain or a field, and directions in which it slides are pinned. That can leave one cell's modulus a fifth too high. The moduli are Voigt's averages, an upper bound. Neighbours are counted within 1.32 times the cation's usual distance to its three nearest anions, and their means are over the cations. The mean bond length averages each kind of bond's median. The formation energy is from the elements' crystals and molecules, whose runs had their own cutoff and k-meshes, with no correction. The electrons' responses are plain r²SCAN's. The spectrum is of independent electrons on a finer mesh, with the empty bands raised by HSE06's shift. Tauc's line is fitted where α is 30,000 to 200,000 per cm, and no gap is given where it ends well below the cells' lowest transitions. The index is at 633 nm, from ε∞ in a finite field, with that spectrum's dispersion.", "check_against_measurements": {"summary": "Against measurements on dense films and bulk glasses of oxides and oxynitrides, this method's mean error, and its root-mean-square error in a change, were: density 1% low and 5% (45 cases); Young's modulus 18% low and 21% (29 cases); index 1% high and 3% (34 cases); dielectric constant κ 3% low and 37% (76 cases); Tauc gap 13% low and 23% (31 cases, and 1 with no value). Over amorphous materials of all sorts, they were 1% high and 2% for 50 bond lengths, and 1% high and 13% for 53 coordination numbers. No formation energy or thermal conductivity was compared.", "properties": {"density": {"bar": "met", "least_change_taken_as_resolved": "12%"}, "Young's modulus": {"bar": "missed, with an error in a change of 21% (23% among films), against a bar of 11% and 64% for predicting no change", "least_change_taken_as_resolved": "26%"}, "refractive index": {"bar": "missed, with an error in a change of 4.1% among films, against a bar of 3.5% and 19% for predicting no change", "least_change_taken_as_resolved": "7%"}, "dielectric constant κ": {"bar": "missed, with an error in a change of 37% (45% among films), against a bar of 15% and 90% for predicting no change", "least_change_taken_as_resolved": "57%"}, "Tauc gap": {"bar": "missed, with an error in a change of 23%, against a bar of 9% and 39% for predicting no change", "least_change_taken_as_resolved": "26%"}, "mean bond length": {"bar": "missed, with an error in a change of 2.7% among films, against a bar of 2% and 22% for predicting no change", "least_change_taken_as_resolved": "4%"}, "mean coordination number": {"bar": "missed, with an error in a change of 13% (15% among films), against a bar of 10% and 69% for predicting no change", "least_change_taken_as_resolved": "17%"}}}, "atoms_in_the_cell": {"Nb": 5, "O": 67, "Ta": 1, "Te": 26}, "density_g_per_cm3": 5.255, "youngs_modulus_gpa": 43.212, "mean_coordination": 4.188, "mean_bond_length_angstrom": 1.951, "formation_energy_ev_per_atom": -1.471, "bulk_modulus_gpa": 30.195, "shear_modulus_gpa": 17.127, "failures": [], "structure_from_the_learned_potential": {"cubic_cell_side_angstrom": 11.499, "positions_angstrom": {"Nb": [[0.849, 0.936, 8.562], [0.963, 4.598, 2.384], [4.063, 4.756, 4.302], [9.743, 0.909, 3.812], [9.075, 7.969, 3.69]], "O": [[10.835, 7.786, 4.732], [0.26, 2.46, 9.918], [8.634, 1.304, 5.615], [10.754, 2.6, 4.416], [10.509, 11.488, 8.463], [9.0, 9.208, 8.314], [4.564, 3.792, 2.657], [10.74, 8.257, 0.425], [4.263, 6.415, 3.242], [0.055, 4.92, 8.475], [8.637, 8.927, 5.536], [5.255, 10.454, 9.383], [1.949, 3.084, 1.552], [4.415, 1.256, 7.368], [10.154, 9.418, 2.83], [7.431, 8.824, 3.137], [8.12, 11.38, 3.331], [6.225, 2.606, 0.594], [9.242, 4.604, 10.253], [1.715, 7.173, 3.915], [1.352, 5.915, 1.312], [10.693, 0.764, 2.268], [7.026, 2.7, 7.365], [6.035, 8.295, 7.927], [10.711, 3.853, 1.693], [3.873, 3.295, 5.651], [1.686, 11.393, 7.329], [3.268, 9.095, 8.169], [5.462, 7.029, 10.422], [10.024, 0.336, 11.274], [2.888, 1.288, 9.669], [8.187, 6.41, 4.598], [4.979, 0.497, 11.484], [0.415, 8.989, 8.668], [1.472, 7.922, 6.429], [5.739, 7.887, 5.123], [8.106, 7.265, 11.445], [6.779, 11.145, 7.268], [7.634, 6.45, 8.8], [2.239, 4.399, 3.846], [10.13, 6.997, 7.058], [0.866, 11.418, 10.183], [3.231, 10.645, 4.829], [5.955, 4.967, 5.02], [10.786, 11.368, 4.946], [3.636, 1.301, 3.02], [5.372, 10.702, 3.007], [2.891, 11.242, 1.085], [8.543, 2.473, 3.033], [6.486, 1.441, 9.584], [11.158, 1.893, 7.116], [10.234, 6.938, 9.72], [8.052, 4.656, 1.277], [6.093, 1.842, 4.826], [3.379, 8.81, 2.563], [3.488, 6.071, 5.638], [9.436, 6.794, 2.344], [8.465, 2.311, 11.031], [2.584, 4.173, 9.788], [8.145, 11.018, 9.839], [11.284, 5.333, 3.766], [1.357, 10.568, 3.249], [4.859, 9.38, 0.285], [1.641, 1.258, 5.066], [0.469, 10.305, 0.773], [1.981, 2.59, 7.684], [2.687, 7.997, 10.826]], "Ta": [[3.39, 10.679, 2.831]], "Te": [[0.281, 8.921, 2.003], [0.572, 6.441, 5.28], [0.611, 2.775, 5.777], [0.723, 4.254, 10.143], [4.261, 1.458, 5.479], [9.538, 5.627, 8.498], [6.967, 0.926, 11.44], [9.208, 4.232, 2.805], [1.236, 10.792, 5.274], [0.23, 0.694, 0.485], [3.753, 10.733, 10.776], [1.83, 7.865, 8.366], [4.158, 7.588, 0.342], [3.784, 2.462, 1.533], [7.51, 3.941, 11.072], [7.033, 7.969, 9.754], [10.008, 10.326, 9.885], [5.06, 9.891, 7.606], [6.824, 10.305, 4.172], [10.106, 8.923, 6.811], [9.859, 6.589, 0.17], [6.767, 6.51, 5.854], [3.614, 2.697, 8.656], [7.57, 2.832, 5.564], [3.548, 7.714, 4.451], [7.809, 0.864, 8.264]]}}, "structure_relaxed_by_dft": {"cubic_cell_side_angstrom": 11.674, "positions_angstrom": {"Nb": [[0.829, 0.916, 8.657], [0.975, 4.62, 2.473], [4.082, 4.868, 4.431], [9.903, 0.907, 3.815], [9.27, 8.067, 3.745]], "O": [[10.969, 7.832, 4.859], [0.188, 2.48, 9.978], [8.724, 1.277, 5.603], [10.883, 2.608, 4.499], [10.656, 11.653, 8.596], [9.159, 9.376, 8.415], [4.598, 3.81, 2.817], [10.97, 8.361, 0.46], [4.276, 6.514, 3.335], [11.653, 4.979, 8.63], [8.798, 9.024, 5.632], [5.302, 10.582, 9.549], [1.987, 3.06, 1.727], [4.435, 1.285, 7.467], [10.425, 9.488, 2.892], [7.654, 9.002, 3.211], [8.282, 11.534, 3.353], [6.297, 2.685, 0.518], [9.365, 4.698, 10.414], [1.741, 7.377, 4.013], [1.39, 5.914, 1.393], [10.841, 0.78, 2.259], [7.149, 2.652, 7.431], [6.114, 8.446, 8.11], [10.886, 3.898, 1.769], [4.008, 3.382, 5.767], [1.613, 11.538, 7.408], [3.309, 9.239, 8.273], [5.639, 7.238, 10.645], [10.148, 0.344, 11.41], [2.825, 1.281, 9.732], [8.278, 6.541, 4.61], [4.982, 0.584, 11.582], [0.441, 9.16, 8.821], [1.452, 8.064, 6.554], [5.824, 8.022, 5.148], [8.302, 7.46, 11.613], [6.839, 11.296, 7.436], [7.782, 6.602, 8.991], [2.266, 4.512, 3.96], [10.245, 7.13, 7.231], [0.815, 11.607, 10.327], [3.279, 10.863, 4.892], [6.021, 5.127, 5.108], [10.983, 11.547, 4.924], [3.76, 1.264, 3.017], [5.511, 10.851, 3.124], [2.983, 11.265, 1.125], [8.706, 2.495, 3.033], [6.572, 1.431, 9.68], [11.32, 1.87, 7.185], [10.408, 7.037, 9.904], [8.23, 4.658, 1.262], [6.13, 1.733, 4.981], [3.571, 8.957, 2.689], [3.517, 6.208, 5.723], [9.574, 6.914, 2.37], [8.529, 2.351, 11.124], [2.494, 4.163, 9.868], [8.282, 11.186, 9.951], [11.501, 5.437, 3.846], [1.452, 10.727, 3.267], [5.032, 9.613, 0.315], [1.601, 1.246, 5.104], [0.415, 10.511, 0.785], [1.988, 2.579, 7.728], [2.89, 8.163, 11.153]], "Ta": [[3.51, 10.846, 2.908]], "Te": [[0.346, 9.093, 1.976], [0.613, 6.553, 5.315], [0.571, 2.74, 5.837], [0.648, 4.255, 10.262], [4.279, 1.525, 5.603], [9.683, 5.782, 8.666], [6.98, 1.013, 11.551], [9.34, 4.243, 2.807], [1.263, 10.96, 5.273], [0.173, 0.698, 0.424], [3.833, 10.874, 10.994], [1.837, 8.048, 8.449], [4.393, 7.805, 0.437], [3.827, 2.541, 1.639], [7.675, 4.023, 11.207], [7.174, 8.139, 9.891], [10.126, 10.511, 10.001], [5.127, 10.031, 7.777], [7.002, 10.471, 4.228], [10.24, 9.036, 6.912], [10.011, 6.741, 0.196], [6.869, 6.652, 5.87], [3.559, 2.701, 8.767], [7.626, 2.765, 5.629], [3.623, 7.848, 4.528], [7.904, 0.822, 8.393]]}}, "run_times": ["melt and quench on the learned potential PET-MAD-S 1.6 (with VASP's single points, to correct its pressure), 6 runs (96 to 103 atoms): 7,324 to 8,912 s each on 4 vCPUs (AMD EPYC).", "r²SCAN+rVV10 relaxation in VASP, 6 runs (96 to 103 atoms): 653 to 2,138 s each on 16 vCPUs (AMD EPYC, Intel Xeon).", "r²SCAN response to a field in VASP, 4 runs (96 to 103 atoms): 1,639 to 4,560 s each on 16 vCPUs (AMD EPYC, Intel Xeon).", "r²SCAN+rVV10 force constants in VASP, 4 runs (96 to 103 atoms): 557 to 1,108 s each on 16 vCPUs (AMD EPYC).", "r²SCAN+rVV10 elastic constants in VASP, 6 runs (96 to 103 atoms): 880 to 1,787 s each on 16 vCPUs (AMD EPYC).", "HSE06 levels in VASP, 4 runs (96 to 103 atoms): 172 to 364 s each on 16 vCPUs (AMD EPYC, Intel Xeon).", "r²SCAN optical spectrum in VASP, 4 runs (96 to 103 atoms): 481 to 1,072 s each on 16 vCPUs (AMD EPYC, Intel Xeon)."]}